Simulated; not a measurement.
{"formula": "GdV2Al20", "space_group": "Fd-3m", "property": "orbital make-up of the electronic states", "method": {"name": "r²SCAN, with Löwdin's projections of the states", "program": "our DFT code", "known_error": "In our tests on 61 crystals, our DFT code and VASP agreed within 0.05 eV on a centre and 1 point on a share nine times in ten, but another choice of orbitals often changes a share by 10 to 60% of itself, and typically moves a centre by 0.1 eV, or by 0.3 for an early metal's d and 0.7 for a metal's p."}, "notes": ["Our DFT code projects the states on free atoms' orbitals, made orthogonal by Löwdin's method, and our own script averages over energy, so counts and shares are approximate.", "A shell's centre is the mean energy of the middle 80% of its filled states, over all its element's atoms, and its marks are the means around their 10% and 90% points. Its count includes its share of the bonds, so a formally empty shell has one too.", "r²SCAN puts Gd's filled 4f states about 3 eV too high, and its empty ones too low.", "Energies are from the Fermi level, and states are counted down to −12 eV, or −17 for Gd 5d, V 3d and Al 3p. A shell may have gaps between its marks, so its centre is a mean and needn't be a level. Weight in a distant band can pull a mark far out, and the centre too.", "Densities of states are of both spins, and are converged to about 5%, except beside narrow peaks and in dips. Those at the Fermi level are averaged over about 0.1 eV, so beside a steep edge they take in its tail.", "The rest of the states lies in shells that aren't named, such as most elements' outer s, or in no orbital, as between the atoms. Most metals' empty p shells aren't projected on, so their neighbours' counts and shares take in part of that weight.", "The d shell of Gd is wide enough to take in part of the neighbours' states, so its weight in the filled states and at the Fermi level can be too high.", "These states are calculated without spin–orbit coupling, which would split Gd 4f.", "The remaining notes are on the crystal's structure and ground state.", "r²SCAN can choose the wrong magnetic order in a metal."], "caution": "The crystal's structure or ground state is in some doubt; see the notes after the results.", "structure": {"origin_choice": 2, "cell": {"a": 14.405}, "sites": [["Gd", "8a", 0.125, 0.125, 0.125], ["V", "16d", 0.5, 0.5, 0.5], ["Al", "16c", 0, 0, 0], ["Al", "48f", 0.4869, 0.125, 0.125], ["Al", "96g", 0.0588, 0.0588, 0.3257]], "relaxed_in": "r²SCAN", "starting_structure": "a calculated one from the Open Quantum Materials Database"}, "values": {"filled_shells": {"Gd 5d": {"electrons_per_atom": 2.6, "centre_eV": -3.13, "lower_mark_eV": -6.4, "upper_mark_eV": -0.8}, "Gd 4f": {"electrons_per_atom": 7.1, "centre_eV": -5.3, "lower_mark_eV": -5.3, "upper_mark_eV": -5.2}, "V 3d": {"electrons_per_atom": 4.3, "centre_eV": -2.14, "lower_mark_eV": -4.5, "upper_mark_eV": -0.5}, "Al 3p": {"electrons_per_atom": 2.1, "centre_eV": -4.34, "lower_mark_eV": -8.7, "upper_mark_eV": -1.1}}, "states_at_the_fermi_level_per_eV_per_atom": 0.33, "mean_states_per_eV_per_atom_in_ranges_from_the_fermi_level": {"−1.5 to 0 eV": 0.33, "−0.3 to 0 eV": 0.34, "0 to 0.3 eV": 0.38, "0 to 1.5 eV": 0.53}, "shares_at_the_fermi_level_percent": {"Al 3p": 46, "V 3d": 18, "Gd 5d": 6, "Gd 4f": 1, "the rest": 28}, "states_at_the_fermi_level_per_eV_per_atom_of_its_element": {"Gd 5d": 0.47, "Gd 4f": 0.11, "V 3d": 0.71, "Al 3p": 0.18}}, "ground_state": {"method": "r²SCAN", "program": "our DFT code", "energy_above_hull_meV_per_atom": 0, "magnetic_order": "antiferromagnetic", "kind_of_order_is_decided_in_this_method": false}, "notes_on_the_results": {"notes": ["Within 1.5 eV of the Fermi level the density of states, per eV and atom and averaged over about 0.1 eV, is highest (0.65) at +1.40 eV. Within 1.5 eV of the Fermi level it is lowest (0.22) at the lower end of that range.", "The remaining notes are on the crystal's structure and ground state.", "The magnetic order is undecided, since the lowest states are too close to rank with confidence."]}, "run_times": {"this_property": ["Our DFT code, r²SCAN single point with density of states (92 atoms, 48 k-points, 245-point k-mesh for the density of states, spin-polarised): 22 min on 16 vCPUs (AMD EPYC)."]}}